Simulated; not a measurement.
{"formula": "YbAl2", "space_group": "Fd-3m", "property": "Bader charges", "method": {"name": "r²SCAN, with Bader's analysis of the density", "program": "our DFT code", "known_error": "In our tests on over 100 crystals, our DFT code's and VASP's mean charges of an element differed by 0.01 e in the median, and by about 0.3 e at most, in perchlorates, where our DFT code's match a calculation with all the electrons."}, "notes": ["A Bader charge is not an oxidation state: in a salt it's usually smaller, and in an alloy it also counts how the atoms share the space.", "Our own script averages the atoms' charges, and gives any maximum of the density on a bond between two like atoms of a non-metal or metalloid to those atoms.", "Electrons between the atoms, as in an electride, count as an atom's unless the density has a maximum there.", "The values leave out spin–orbit coupling.", "The remaining notes are on the crystal's structure and ground state.", "r²SCAN binds trivalent Yb too weakly, by about 0.6 eV for each Yb atom beyond its usual error, and divalent YbCl₂ by 0.4, in our tests against measurement. It also puts Yb's filled 4f levels too high, which narrows the gap of a compound of divalent Yb or closes it."], "caution": "The crystal's structure or ground state is in some doubt; see the notes after the results.", "structure": {"origin_choice": 2, "cell": {"a": 7.826}, "sites": [["Yb", "8a", 0.125, 0.125, 0.125], ["Al", "16d", 0.5, 0.5, 0.5]], "relaxed_in": "r²SCAN", "starting_structure": "a calculated one from the Materials Project"}, "values": {"mean_charges_e": {"Yb": 1.19, "Al": -0.6}, "mean_basin_volumes_Å3": {"Yb": 17.3, "Al": 21.3}}, "ground_state": {"method": "r²SCAN", "program": "our DFT code", "energy_above_hull_meV_per_atom": 0, "magnetic_order": "none"}, "notes_on_the_results": {"notes": ["The remaining notes are on the crystal's structure and ground state.", "Learned potentials relaxed some other structures of this formula and put them higher, and DFT didn't calculate them, so one may still be lower.", "Spin–orbit coupling takes the ground state's density of states at the Fermi level from 0.82 to 1.61 per eV per atom. So large a change may come from a sharp peak, and is then unreliable."]}, "run_times": {"this_property": ["Our DFT code, r²SCAN single point with Bader charges (6 atoms, 9×9×9 k-mesh): 10 s on 4 vCPUs (AMD EPYC)."]}}